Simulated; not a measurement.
{"formula": "ErRh2Si2", "space_group": "I4/mmm", "property": "orbital make-up of the electronic states", "method": {"name": "r²SCAN, with Löwdin's projections of the states", "program": "our DFT code", "known_error": "In our tests on 61 crystals, our DFT code and VASP agreed within 0.05 eV on a centre and 1 point on a share nine times in ten, but another choice of orbitals often changes a share by 10 to 60% of itself, and typically moves a centre by 0.1 eV, or by 0.3 for an early metal's d and 0.7 for a metal's p."}, "notes": ["Our DFT code projects the states on free atoms' orbitals, made orthogonal by Löwdin's method, and our own script averages over energy, so counts and shares are approximate.", "A shell's centre is the mean energy of the middle 80% of its filled states, over all its element's atoms, and its marks are the means around their 10% and 90% points. Its count includes its share of the bonds, so a formally empty shell has one too.", "Energies are from the Fermi level, and states are counted down to −12 eV, or −17 for Er 5d and Si 3p. A shell may have gaps between its marks, so its centre is a mean and needn't be a level. Weight in a distant band can pull a mark far out, and the centre too.", "Densities of states are of both spins, and are converged to about 5%, except beside narrow peaks and in dips. Those at the Fermi level are averaged over about 0.1 eV, so beside a steep edge they take in its tail.", "The rest of the states lies in shells that aren't named, such as most elements' outer s, or in no orbital, as between the atoms. Most metals' empty p shells aren't projected on, so their neighbours' counts and shares take in part of that weight.", "The d shell of Er is wide enough to take in part of the neighbours' states, so its weight in the filled states and at the Fermi level can be too high.", "The remaining notes are on the crystal's structure and ground state.", "Er is calculated as trivalent, with its 4f electrons held in the core, so their moment and levels are left out. Its PAW file is pslibrary's, regenerated with an added f projector that was set by agreement with VASP."], "values": {"filled_shells": {"Er 5d": {"electrons_per_atom": 2.1, "centre_eV": -3.08, "lower_mark_eV": -8.2, "upper_mark_eV": -0.4}, "Rh 4d": {"electrons_per_atom": 8.4, "centre_eV": -3.51, "lower_mark_eV": -5.8, "upper_mark_eV": -1.7}, "Si 3p": {"electrons_per_atom": 2.8, "centre_eV": -4.13, "lower_mark_eV": -6.8, "upper_mark_eV": -1.2}}, "states_at_the_fermi_level_per_eV_per_atom": 0.42, "mean_states_per_eV_per_atom_in_ranges_from_the_fermi_level": {"−1.5 to 0 eV": 0.42, "−0.3 to 0 eV": 0.38, "0 to 0.3 eV": 0.39, "0 to 1.5 eV": 0.46}, "shares_at_the_fermi_level_percent": {"Rh 4d": 37, "Er 5d": 31, "Si 3p": 23, "the rest": 10}, "states_at_the_fermi_level_per_eV_per_atom_of_its_element": {"Er 5d": 0.65, "Rh 4d": 0.39, "Si 3p": 0.24}}, "structure": {"cell": {"a": 4.022, "c": 9.894}, "sites": [["Er", "2a", 0, 0, 0], ["Rh", "4d", 0, 0.5, 0.25], ["Si", "4e", 0, 0, 0.3785]], "relaxed_in": "r²SCAN", "starting_structure": "a calculated one from the Materials Project"}, "ground_state": {"method": "r²SCAN", "program": "our DFT code", "energy_above_hull_meV_per_atom": 0, "magnetic_order_without_4f_moments": "none"}, "repeats": [{"of": "the analysis of the shells", "report": ["Our own script projected VASP's r²SCAN states of our DFT code's structure on free atoms' orbitals, made orthogonal by Löwdin's method, so counts and shares are approximate.", "Filled states per atom, of the shells that this analysis covers, with their centre, and in brackets their mean energies around the 10% and the 90% mark: Er 5d, 2.2 electrons at −3.20 eV (−8.45 to −0.41); Rh 4d, 8.4 electrons at −3.51 eV (−5.79 to −1.65); Si 3p, 2.8 electrons at −4.15 eV (−6.84 to −1.24).", "Energies are from the Fermi level, and states are counted down to −12 eV, or −17 for Er 5d and Si 3p. A shell may have gaps between its marks, and a little weight in a distant band can pull either one far out. The d shell of Er is wide enough to take in part of its neighbours' states, so its count can be too high."]}, {"of": "the analysis of the Fermi level", "report": ["Our own script projected VASP's r²SCAN states of our DFT code's structure on free atoms' orbitals, made orthogonal by Löwdin's method, so counts and shares are approximate.", "States at the Fermi level, per eV and per atom of each element: Er 5d 0.657, Rh 4d 0.390 and Si 3p 0.240. So the states there are 31% Er 5d, 37% Rh 4d, 23% Si 3p and 10% in other orbitals. The d shell of Er is wide enough to take in part of its neighbours' states, so its share can be too high.", "All the states, of both spins, per eV and atom: 0.426 at the Fermi level. Below it they average 0.380 over 0.3 eV and 0.418 over 1.5 eV, and above it 0.388 and 0.459.", "Within 1.5 eV of the Fermi level, and averaged over about 0.1 eV, that density is highest (0.65) at −1.40 eV. It is lowest (0.32) at −0.35 eV."]}], "notes_on_the_results": {"notes": ["Within 1.5 eV of the Fermi level the density of states, per eV and atom and averaged over about 0.1 eV, is highest (0.65) at −1.40 eV. Within 1.5 eV of the Fermi level it is lowest (0.32) at −0.35 eV."]}, "run_times": {"this_property": ["Our DFT code, r²SCAN single point with density of states (5 atoms, 10×10×10 k-mesh, 18×18×18 k-mesh for the density of states): 23 s on 4 vCPUs (AMD EPYC)."]}}